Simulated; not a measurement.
{"formula": "RbNaAuH3", "space_group": "P6_3/mmc", "property": "refractive index and optical absorption", "method": {"name": "r²SCAN by independent particles, moved to HSE06's gap, without excitons, local fields, phonons or spin–orbit coupling", "program": "dft", "known_error": "In our tests on 54 crystals with direct gaps over 1.2 eV, it missed the refractive index measured below the gap by 3% on average, while Abbe numbers were about a quarter too high, and absorption near the edge was often only half the measured."}, "notes": ["If p, d or f levels of Au form a band edge, spin–orbit coupling mixes them, which can brighten a weak or forbidden transition, though not one that parity forbids, and can shrink the spread between polarisations.", "The onsets share the error of HSE06's gap. In our tests on 150 semiconductors to which it gave 1 to 4 eV, HSE06 missed the measured gap by 0.3 eV on average, and was up to about 1 eV too narrow in ionic ones.", "Coordinates of k are in the reciprocal axes of the conventional cell.", "The remaining notes are on the crystal's structure and ground state.", "The gap in r²SCAN is typically 20 to 30% too narrow, by our tests."], "caution": "Some of these results are doubtful; see the notes after them.", "values": {"refractive_index_at_long_wavelengths": 1.95, "electronic_permittivity": 3.79, "refractive_index_at_589_nm": 2.05, "refractive_index_at_589_nm_by_polarisation": {"across c": 2.12, "along c": 1.9}, "birefringence_at_long_wavelengths": 0.17, "birefringence_at_589_nm": 0.226, "abbe_number": 11, "onset_of_direct_absorption_at_1_per_μm_eV": 3.28, "onset_above_band_gap_eV": 0.48, "onset_of_direct_absorption_at_10_per_μm_eV": 3.55, "direct_absorption_at_589_nm_per_μm": 0, "efficiency_of_an_ideal_solar_cell_0.5_μm_thick_by_direct_absorption_percent": 2.0}, "structure": {"cell": {"a": 6.156, "c": 6.616}, "sites": [["Rb", "2c", "1/3", "2/3", 0.25], ["Na", "2a", 0, 0, 0], ["Au", "2d", "1/3", "2/3", 0.75], ["H", "6h", 0.8294, 0.6588, 0.25]], "relaxed_in": "r²SCAN", "starting_structure": "a calculated one from the Alexandria database"}, "ground_state": {"method": "r²SCAN", "program": "dft", "energy_above_hull_meV_per_atom": 72, "magnetic_order": "none"}, "notes_on_the_results": {"notes": ["Every transition is moved up by 0.62 eV, which makes the least direct gap 3.26 eV, as in HSE06. The band gap in HSE06 is 2.81 eV, and without phonons nothing is absorbed between the two.", "The transition across r²SCAN's least direct gap, at a point near k = (0, 0, 0.24), is forbidden or nearly so: its Kane energy 2|p|²/m is under 0.01 eV. The first transition at that point whose mean Kane energy is 1 eV or more lies 0.05 eV higher.", "Some polarisation reaches 1 per μm at 3.27 eV, and at 3.57 eV all of them do, a spread of 0.29 eV. By axis, it is first reached at 3.27 eV across c and 3.57 eV along c.", "Up to 10 eV, the mean ε₂, smoothed by 0.1 eV, has 5 peaks, of which the lowest in energy and the most prominent are 3.5 at 3.9 eV, 5.1 at 5.2 eV, 4.6 at 6.0 eV and 4.5 at 6.9 eV.", "Sunlight (AM1.5G) offers 3.1 mA/cm² above the band gap of 2.81 eV, of which a film 500 nm thick on a mirror, with no reflection at its front, absorbs 0.9 by direct transitions. With only the radiative loss of a perfect absorber with that gap, a film's efficiency would be 2.0%. With so indirect a gap a real film also absorbs with a phonon's help, as silicon does, and could be far more efficient.", "Spin–orbit coupling, which is left out, narrows the least direct gap by 0.10 eV, and may move the onsets by as much."]}, "run_times": {"this_property": ["HSE06 single point with band energies (12 atoms, 4×4×4 k-mesh, bands at 1 k-point): 11 s on 16 vCPUs (Intel Xeon).", "r²SCAN single point with independent-particle optics (12 atoms, 5×5×5 k-mesh, 84 bands, k·p interpolation between the k-points): 35 s on 4 vCPUs (Intel Xeon).", "r²SCAN single point with independent-particle optics (12 atoms, 5×5×5 k-mesh, 1 k-point for the optics, 22 empty bands): 12 s on 4 vCPUs (Intel Xeon).", "Together these used 6.1 vCPU-minutes."]}}